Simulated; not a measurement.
{"formula": "AlNpO3", "space_group": "R-3c", "property": "band gap", "method": {"name": "HSE06, without phonons or spin–orbit coupling", "program": "dft", "known_error": "We have no test on such magnets, and in our tests on four magnetic dioxides of actinides HSE06 missed the measured gap by 0.3 eV on average."}, "notes": ["Whether the gap is direct is judged in the zone of the magnetic cell, which is twice as large as the crystal's primitive cell and folds its bands.", "Spin–orbit coupling, which is left out, splits a partly filled f shell, and may change this gap markedly.", "The remaining notes are on the crystal's structure and ground state.", "A partly filled 5f shell has several states in r²SCAN, and a calculation can end in one that is up to 0.1 eV per atom above the lowest, with another gap and another ranking of the magnetic orders.", "The ground state's moments on neptunium are the spins alone, without the orbital moments that spin–orbit coupling brings. The real moments on neptunium, and their order, may be quite different, or they may vanish.", "r²SCAN puts the filled 5f levels of neptunium too high and the empty ones too low, so the real gap may be much wider than r²SCAN's, as it was by 1.5 to 2 eV in our tests of three dioxides.", "r²SCAN can choose the wrong magnetic order, or give one to a crystal that really has none."], "structure": {"cell": {"a": 5.319, "c": 12.973}, "sites": [["Al", "6b", 0, 0, 0], ["Np", "6a", 0, 0, 0.25], ["O", "18e", 0.4716, 0, 0.25]], "relaxed_in": "r²SCAN", "starting_structure": "a calculated one from the Open Quantum Materials Database"}, "values": {"band_gap_eV": 2.87, "gap_type": "direct", "least_direct_gap_eV": 2.87, "band_gap_with_spin_orbit_eV": null}, "ground_state": {"method": "r²SCAN", "program": "dft", "energy_above_hull_meV_per_atom": 0, "band_gap_eV": 1.59, "band_gap_with_spin_orbit_eV": 1.28, "magnetic_order": "antiferromagnetic"}, "notes_on_the_results": {"notes": ["HSE06 with spin–orbit coupling isn't set up here for magnets. The change that the coupling makes in r²SCAN would leave a gap of 2.56 eV, but what it does to this partly filled shell there needn't hold in HSE06."]}, "run_times": {"this_property": ["HSE06 single point, 2 runs (20 atoms, 32 k-points, spin-polarised): 1.8 to 1.9 min each on 16 vCPUs (Intel Xeon).", "PBEsol+U single point, 2 runs (20 atoms, 16 k-points, spin-polarised): 13 s each on 4 vCPUs (Intel Xeon).", "PBEsol+U search for the lowest filling of the orbitals (20 atoms, 16 k-points, spin-polarised, light settings): 38 s on 4 vCPUs (Intel Xeon).", "Together these used 62 vCPU-minutes."]}}